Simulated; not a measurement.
{"formula": "Mn3PdN", "space_group": "Pm-3m", "property": "surface energy and work function", "of": {"face": "(1 0 0)", "terminations": ["Mn2N, with MnPd at 1.97 Å beneath it as cut", "MnPd, with Mn2N at 1.97 Å beneath it as cut"]}, "method": {"name": "r²SCAN on a slab", "program": "dft", "known_error": "In our r²SCAN tests on four faces of Fe and Ni, work functions were 0.25 to 1.0 eV too low, and Fe's mean surface energy matched measurement; other magnets' are untested."}, "notes": ["The slab was started in the crystal's magnetic order, and no other was tried at the face.", "The surface stress is rough: in our test on one face of a metal, it went from 0.8 to 1.9 N/m with the mesh and the thickness.", "The moments are sizes, for each element's outermost atoms, however deep those lie. Each is within a sphere whose radius is about 0.4 of its atom's shortest bond, so a change in that bond at the face changes the value by that alone.", "The cut breaks 25.0 Mn–Mn (2.77 to 2.84 Å), 25.0 Mn–Pd (2.77 to 2.84 Å) and 6.2 Mn–N (1.97 Å) bonds per nm², for the two new faces together.", "The slab's two sides differ, so its energy and stress are their means, and any pair of numbers is in the order of the terminations.", "The slab is bare and stoichiometric. A learned potential (PET-OMat) chose its cut and starting positions, from which r²SCAN relaxed it, with its middle held. A reconstruction may have been missed, and no other thickness was tried.", "The remaining notes are on the crystal's structure and ground state.", "r²SCAN can give a metal moments that are too large, or that the real one lacks, and can choose the wrong order.", "r²SCAN's large moments on Mn made several metals' volumes over 5% too large in our tests."], "caution": "The crystal's structure or ground state is in some doubt; see the notes after the results.", "structure": {"cell": {"a": 3.98}, "sites": [["Mn", "3c", 0, 0.5, 0.5], ["Pd", "1a", 0, 0, 0], ["N", "1b", 0.5, 0.5, 0.5]], "relaxed_in": "r²SCAN", "starting_structure": "a measured one from the Crystallography Open Database", "slab": {"atoms": 20, "thickness_A": 15.7, "surface_cell": {"a": 4.0, "b": 4.0, "gamma": 90.0}}}, "values": {"mean_surface_energy_J_per_m2": 1.39, "work_function_eV": [3.65, 4.34], "mean_tensile_surface_stress_averaged_over_directions_N_per_m": 2.3, "outer_atoms_move_out_from_slab_middle_A": [{"Mn": -0.03, "N": 0.03}, {"Mn": 0.17, "Pd": -0.09}], "moment_within_spheres_of_topmost_atoms_μB": [{"Mn": 3.45}, {"Mn": 4.01}], "their_moment_within_spheres_in_the_crystal_μB": [{"Mn": 3.32}, {"Mn": 3.14}]}, "ground_state": {"method": "r²SCAN", "program": "dft", "energy_above_hull_meV_per_atom": 0, "magnetic_order": "antiferromagnetic"}, "notes_on_the_results": {"notes": ["The remaining notes are on the crystal's structure and ground state.", "In its magnetic order, a distortion strains the crystal by up to 1.2% and shifts atoms by up to 0.05 Å, which is averaged out in the structure that is given."]}, "run_times": {"this_property": ["The learned potential PET-OMat, first guess at the structure, which DFT may not use (10 atoms): 10 s on 4 vCPUs (AMD EPYC).", "The learned potential PET-OMat, screening and relaxations of candidate slabs, 3 runs (at most 96 atoms): from 33 s (1 face) to 2.2 min (7 faces) on 16 vCPUs (AMD EPYC), summing to 3.5 min.", "r²SCAN relaxation in a fixed cell, 5 runs (spin-polarised, cell with vacuum, 5 steps): from 36 s (20 atoms, 81 k-points) to 3.7 min (50 atoms, 28 k-points) on 16 vCPUs (AMD EPYC), summing to 13 min.", "r²SCAN single point, 8 runs (spin-polarised): from 22 s (10 atoms, 1,764 k-points) to 4.6 min (50 atoms, 60 k-points, cell with vacuum) on 16 vCPUs (AMD EPYC), summing to 17 min.", "Together these used 8.9 vCPU-hours.", "These runs were for 5 cuts of its faces together."]}}